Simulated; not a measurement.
{"formula": "Al2W3O12", "space_group": "Pbcn", "property": "the electronic and static permittivities, Born charges and optical vibrations at Γ", "method": {"name": "the dielectric response, starting from the crystal as relaxed in PBE0", "program": "our DFT code", "run_in": "PBE0", "as_run": ["Our DFT code calculated the response to a field and the vibrations at Γ by perturbation theory in PBE0, for the relaxed crystal. The force constants come from a coarser k-mesh than usual, and are corrected by the change that r²SCAN shows between the two."], "by_quantity": ["birefringence: PBE0, of the electrons alone, at long wavelengths; in size", "refractive index: PBE0, of the electrons alone, at long wavelengths"], "in_general": "Perturbation theory gives the electronic permittivity and, except in most magnets, the Born charges. Where it can't take the ground state's functional, another stands in. Harmonic vibrations give the ions' part. Against measurements, r²SCAN's electronic permittivity was typically 5% off (HSE06's 2%), at worst 31% high or 66% low, and the top frequency 3%. Across 120 crystals, r²SCAN's static permittivity was typically 4% off below 20, and 21% above. Our DFT code gives the electrons' response and force constants. A repeat uses VASP. Our own scripts take slopes where runs give only forces or Berry phases, impose symmetry and sum rules, find the modes, and apply Gonze and Lee's formulas."}, "notes": ["Our DFT code calculated the response to a field and the vibrations at Γ by perturbation theory in PBE0, for the relaxed crystal. The force constants come from a coarser k-mesh than usual, and are corrected by the change that r²SCAN shows between the two."], "structure": {"cell": {"a": 12.703, "b": 9.088, "c": 9.17}, "sites": [["Al", "8d", 0.1184, 0.2502, 0.033], ["W", "4c", 0, 0.5262, 0.25], ["W", "8d", 0.1444, 0.1067, 0.3844], ["O", "8d", 0.0227, 0.1846, 0.4337], ["O", "8d", 0.0681, 0.3624, 0.8755], ["O", "8d", 0.0918, 0.4133, 0.1584], ["O", "8d", 0.1394, 0.0853, 0.9123], ["O", "8d", 0.1649, 0.1414, 0.1969], ["O", "8d", 0.2451, 0.185, 0.4921]], "relaxed_in": "PBE0", "starting_structure": "a calculated one from the Materials Project"}, "values": {"electronic_permittivity": 2.74, "static_permittivity": 5.9, "refractive_index": 1.656, "birefringence": 0.018, "lowest_optical_vibration_at_Γ_in_cm⁻¹": 43, "highest_vibration_at_Γ_without_the_longitudinal_shift_in_cm⁻¹": 1081, "highest_vibration_at_Γ_with_the_longitudinal_shift_in_cm⁻¹": 1081}, "notes_on_the_results": {"notes": ["Electronic permittivity ε∞, with the ions held: 2.71 along a, 2.77 along b and 2.74 along c, with a mean of 2.74. Well below the gap and above the vibrations, the mean gives a refractive index of 1.656, and the birefringence is 0.018.", "Born charges in e, as means over directions, with their range over an element's sites: Al +4.27, W +3.88 to +3.98, O −1.81 to −1.63.", "Static permittivity, with the ions free and the cell held: 5.72 along a, 5.98 along b and 5.93 along c, with a mean of 5.88. Of the 3.14 that the ions add to the mean, 0.48 comes from the vibration at 422 cm⁻¹ (kinetic energy 68% Al and 30% O) and 0.44 from that at 421 cm⁻¹ (70% Al and 27% O). The lowest vibration that adds 0.1 or more is at 363 cm⁻¹ (85% O and 11% W), and adds 0.17. The polar vibrations' mean frequency, weighted by what each adds and taken over inverse squares, is 400 cm⁻¹. That leaves out those under 129 cm⁻¹, which together add only 0.09.", "Optical vibrations at Γ, without the longitudinal shift, run from 43 to 1081 cm⁻¹, and number 201. The lowest one's kinetic energy is 81% O and 19% W, and the highest one's 100% O. With the field that a long polar wave brings, the polar vibrations reach 1076 cm⁻¹ at most, so the highest frequency is still the 1081 of one that isn't polar."]}, "run_times": {"this_calculation": ["Our DFT code, PBE0 DFPT Γ-point phonons with their ground state (68 atoms, 4 k-points): 2.7 h on 32 vCPUs (Intel Xeon).", "Our DFT code, r²SCAN DFPT Γ-point phonons with their ground state, 2 runs (68 atoms): 2.1 min (4 k-points) and 8.4 min (8 k-points) on 16 vCPUs.", "Our DFT code, PBE0 single point (68 atoms, 4 k-points): 46 s on 16 vCPUs (AMD EPYC).", "Our DFT code, PBE0 DFPT permittivity and Born charges with their ground state (68 atoms, 4 k-points): 24 min on 32 vCPUs (AMD EPYC).", "Together these used 102 vCPU-hours."]}}